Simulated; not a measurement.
{"formula": "PuBr2F", "space_group": "P6_3/mmc", "property": "effective masses", "method": {"name": "r²SCAN+rVV10 without spin–orbit coupling or phonons, as the bare bands' conductivity masses, averaged over each edge's carriers at 300 K", "program": "The DFT code and BoltzTraP2 26.3.1"}, "notes": ["A carrier's mass is the harmonic mean over directions.", "The distance to the next band is the least at one k-point, among the states within 0.1 eV of the edge.", "The masses are averaged over magnetic domains.", "A density-of-states mass is that of one band with both spins which would hold as many carriers.", "The moments are held in their order, which a real crystal may have lost at 300 K. Another order, even of nearly the same energy, can halve or double a heavy mass.", "Values are capped at 50 mₑ. A heavier mass is only rough, and the interpolation's noise can make it far too light.", "In reality an actinide's 5f bands are much changed by spin–orbit coupling and by correlation, which are left out, so the figures for any edge that is made of them are only a rough guide.", "Coordinates of k are in the reciprocal axes of the conventional cell.", "The remaining notes are on the crystal's structure and ground state.", "A partly filled 5f shell has several states in r²SCAN, and a calculation can end in one that is up to 0.1 eV per atom above the lowest, with another gap and another ranking of the magnetic orders.", "r²SCAN puts the filled 5f levels of plutonium too high and the empty ones too low, so the real gap may be much wider than r²SCAN's, as it was by 1.5 to 2 eV in our tests of three dioxides.", "The ground state's two gaps alone don't show whether spin–orbit coupling has inverted the bands.", "r²SCAN+rVV10 can choose the wrong magnetic order, or give one to a crystal that really has none."], "caution": "Some of these results are doubtful; see the notes after them.", "structure": {"cell": {"a": 4.112, "c": 13.894}, "sites": [["Pu", "2b", 0, 0, 0.25], ["Br", "4f", "1/3", "2/3", 0.6103], ["F", "2c", "1/3", "2/3", 0.25]], "relaxed_in": "r²SCAN+rVV10", "starting_structure": "a calculated one, made by putting other elements into a structure from the Materials Project or the Crystallography Open Database and relaxing it with the learned potential PET-OMat"}, "values": {"electron_mass_mₑ": 21, "electron_masses_by_direction_mₑ": {"in the ab plane": 15, "along c": "over 50"}, "electron_density_of_states_mass_mₑ": 22, "effective_density_of_conduction_states_at_300_K_per_cm3": 2.5e+21, "conduction_bottom_at": "near k = (0.28, 0.02, 0)", "distance_to_the_next_conduction_band_of_its_spin_eV": 0.0, "distance_to_the_conduction_bottom_of_the_other_spin_eV": 1.56, "hole_mass_mₑ": 20, "hole_masses_by_direction_mₑ": {"in the ab plane": 14, "along c": "over 50"}, "hole_density_of_states_mass_mₑ": 16, "effective_density_of_valence_states_at_300_K_per_cm3": 1.5e+21, "valence_top_at": "M", "distance_to_the_next_valence_band_of_its_spin_eV": 0.0, "distance_to_the_valence_top_of_the_other_spin_eV": 1.71}, "ground_state": {"method": "r²SCAN+rVV10", "program": "dft", "energy_above_hull_meV_per_atom": 0, "magnetic_order": "ferromagnetic", "kind_of_order_is_decided_in_this_method": false}, "notes_on_the_results": {"notes": ["The conduction band comes within 0.02 eV of its bottom at M too.", "Electrons, whose edge lies at a point near k = (0.28, 0.02, 0): 14.7 mₑ in the ab plane and 140 along c, with a harmonic mean of 21.0. Their band comes within 0.02 eV of that edge at M, where the gap counts as direct. Their density-of-states mass, that of one band with both spins which would hold as many carriers as all their valleys do, is 21.7 mₑ. At the edge's own wavevector, the next band of its spin lies 0.01 eV higher. Among the states within 0.1 eV of the edge, that vertical distance falls to zero. The other spin's edge lies about 1.56 eV higher.", "Holes, whose edge lies at M: 13.9 mₑ in the ab plane and 390 along c, with a harmonic mean of 20.5. Their density-of-states mass, that of one band with both spins which would hold as many carriers as all their valleys do, is 15.5 mₑ. At the edge's own wavevector, the next band of its spin lies 0.01 eV lower. Among the states within 0.1 eV of the edge, that vertical distance falls to zero. The other spin's edge lies about 1.71 eV lower.", "HSE06 puts the conduction bottom near k = (0.1, 0.1, 0.5), so the electrons' masses may differ from these.", "HSE06 puts the valence top at Γ, so the holes' masses may differ from these.", "The gap of these bands, 0.63 eV, is well under HSE06's, 3.22, so their edges may be other states than the real ones, or have other shapes.", "The remaining notes are on the crystal's structure and ground state.", "The ground state's moments on plutonium are the spins alone, without the orbital moments that spin–orbit coupling brings. The real moments on plutonium, and their order, may be quite different, or they may vanish.", "The magnetic order is undecided, since the lowest states are too close to rank with confidence.", "A distortion to a lower symmetry shifts atoms by up to 0.03 Å, which is averaged out in the structure that is given."], "on_the_method": {"known_error": "We have no test on magnets or on bands as narrow as its electrons' and holes', whose masses depend strongly on the functional, and whose real carriers often hop as small polarons."}}, "run_times": {"this_property": ["r²SCAN+rVV10 single point with band energies, 5 runs (8 atoms, 243 k-points, spin-polarised): from 47 s (bands at 1 k-point) to 84 s (bands at 320 k-points) on 16 vCPUs, summing to 5.2 min.", "BoltzTraP2, band interpolation and Boltzmann transport (8 atoms, 10 bands, 120 irreducible k-points): 5 s on 4 vCPUs (AMD EPYC).", "Together these used 84 vCPU-minutes."]}}